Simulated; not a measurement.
{"formula": "Nb10Si7", "space_group": "P-31m", "property": "surface energy and work function", "of": {"face": "(1 0 -1 0)", "termination": "2 Si, with 2 Nb at 0.40 Å beneath it as cut"}, "method": {"name": "r²SCAN on a slab", "program": "dft", "known_error": "In our r²SCAN tests, work functions were 0.2 eV too low on average and up to 0.7 (37 faces of 16 crystals), and five elements' mean surface energies within 21% of measurement; compounds' are untested."}, "notes": ["The surface stress is rough: in our test on one face of a metal, it went from 0.8 to 1.9 N/m with the mesh and the thickness.", "The cut breaks 29.4 Nb–Si (2.66 to 2.72 Å) and 19.6 Nb–Nb (3.13 to 3.21 Å) bonds per nm², for the two new faces together.", "The slab is bare and stoichiometric. A learned potential (PET-OMat) chose its cut and starting positions, from which r²SCAN relaxed it. A reconstruction may have been missed, and no other thickness was tried."], "structure": {"cell": {"a": 7.682, "c": 5.315}, "sites": [["Nb", "2c", "1/3", "2/3", 0], ["Nb", "2d", "1/3", "2/3", 0.5], ["Nb", "6k", 0.2616, 0, 0.2664], ["Si", "1a", 0, 0, 0], ["Si", "6k", 0.3929, 0, 0.7518]], "relaxed_in": "r²SCAN", "starting_structure": "a guess, made by putting other elements into another crystal's structure, and relaxing or resizing it with learned potentials", "slab": {"atoms": 34, "thickness_A": 13.3, "surface_cell": {"a": 5.31, "b": 7.68, "gamma": 90.0}}}, "values": {"surface_energy_J_per_m2": 2.27, "work_function_eV": 4.65, "tensile_surface_stress_averaged_over_directions_N_per_m": 4.0, "outer_atoms_move_out_from_slab_middle_A": {"Si": -0.02}}, "ground_state": {"method": "r²SCAN", "program": "dft", "energy_above_hull_meV_per_atom": 47, "magnetic_order": "none"}, "run_times": {"this_property": ["The learned potential PET-OMat, first guess at the structure, which DFT may not use (17 atoms): 7 s on 4 vCPUs (Intel Xeon).", "The learned potential PET-OMat, screening and relaxations of candidate slabs, 3 runs (at most 112 atoms): from 80 s (1 face) to 3.0 min (13 faces) on 16 vCPUs, summing to 6.0 min.", "r²SCAN relaxation in a fixed cell, 5 runs (cell with vacuum): from 23 s (34 atoms, 25 k-points, 6 steps) to 55 s (68 atoms, 15 k-points, 7 steps) on 16 vCPUs, summing to 3.3 min.", "r²SCAN single point, 9 runs: from 15 s (34 atoms, 64 k-points, cell with vacuum) to 71 s (34 atoms, 520 k-points) on 16 vCPUs, summing to 6.2 min.", "Together these used 4.1 vCPU-hours.", "These runs were for 5 cuts of its faces together."]}}